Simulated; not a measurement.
{"formula": "BaLaCuSe3", "space_group": "Pnma", "property": "effective masses", "method": {"name": "r²SCAN+rVV10 without spin–orbit coupling or phonons, as the bare bands' conductivity masses, averaged over each edge's carriers at 300 K", "program": "The DFT code and BoltzTraP2 26.3.1", "known_error": "In our tests against HSE06 with spin–orbit coupling, r²SCAN's mean masses were 8% off for the electrons of 12 semiconductors and 13% off for the holes of nine, which were mostly too light."}, "notes": ["A carrier's mass is the harmonic mean over directions.", "The distance to the next band is the least at one k-point, among the states within 0.1 eV of the edge.", "The remaining notes are on the crystal's structure and ground state.", "r²SCAN+rVV10 puts Cu's and Ag's filled d levels too high, so such a compound's gap is typically 0.6 to 1.1 eV too narrow, and can close."], "structure": {"cell": {"a": 11.218, "b": 4.275, "c": 13.792}, "sites": [["Ba", "4c", 0.2188, 0.25, 0.005], ["La", "4c", 0.4873, 0.25, 0.7655], ["Cu", "4c", 0.2623, 0.25, 0.2831], ["Se", "4c", 0.0965, 0.25, 0.399], ["Se", "4c", 0.2435, 0.25, 0.6821], ["Se", "4c", 0.4467, 0.25, 0.3795]], "relaxed_in": "r²SCAN+rVV10", "starting_structure": "a calculated one from the Materials Project"}, "values": {"electron_mass_mₑ": 0.63, "electron_masses_by_direction_mₑ": {"along b": 0.39, "along c": 0.88, "along a": 0.93}, "electron_density_of_states_mass_mₑ": 0.68, "effective_density_of_conduction_states_at_300_K_per_cm3": 1.4e+19, "conduction_bottom_at": "Γ", "distance_to_the_next_conduction_band_eV": 0.31, "hole_mass_mₑ": 1.4, "hole_masses_by_direction_mₑ": {"along b": 1.0, "along c": 1.4, "along a": 2.0}, "hole_density_of_states_mass_mₑ": 1.9, "effective_density_of_valence_states_at_300_K_per_cm3": 6.7e+19, "valence_top_at": "Γ", "distance_to_the_next_valence_band_eV": 0.0}, "ground_state": {"method": "r²SCAN+rVV10", "program": "dft", "energy_above_hull_meV_per_atom": 0, "magnetic_order": "none"}, "notes_on_the_results": {"notes": ["Two bands meet at the valence top.", "The remaining notes are on the crystal's structure and ground state.", "An estimate puts this formula's other structure higher. It rests on a stored DFT result in the DFT code's r²SCAN, shifted by a fit to the scale of the DFT code's r²SCAN+rVV10. Only the shift depends on a structure that a learned potential relaxed."]}, "run_times": {"this_property": ["r²SCAN+rVV10 single point with band energies, 6 runs (24 atoms, 20 k-points): from 16 s (bands at 24 k-points) to 90 s (bands at 320 k-points) on 16 vCPUs (AMD EPYC), summing to 5.6 min.", "BoltzTraP2, band interpolation and Boltzmann transport (24 atoms, 12 bands, 374 irreducible k-points): 8 s on 4 vCPUs (Intel Xeon).", "Together these used 91 vCPU-minutes."]}}